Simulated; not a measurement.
{"formula": "Np(P2S6)2", "space_group": "I4_1/a", "property": "a calculation that gave no result", "of": {"calculation": "the phonons' Boltzmann equation", "settings": {"functional": "r2SCAN", "temperature": 300, "grain": 100}}, "method": {"name": "the phonons' Boltzmann equation, for the crystal as relaxed in r²SCAN", "program": "dft"}, "notes": ["The remaining notes are on the crystal's structure and ground state.", "A partly filled 5f shell has several states in r²SCAN, and a calculation can end in one that is up to 0.1 eV per atom above the lowest, with another gap and another ranking of the magnetic orders.", "The ground state's moments on neptunium are the spins alone, without the orbital moments that spin–orbit coupling brings. The real moments on neptunium, and their order, may be quite different, or they may vanish.", "r²SCAN puts the filled 5f levels of neptunium too high and the empty ones too low, so the real gap may be much wider than r²SCAN's.", "With spin–orbit coupling a gap in r²SCAN is usually too narrow, so it needn't be nearer the real one than the gap without.", "r²SCAN can choose the wrong magnetic order, or give one to a crystal that really has none."], "caution": "The crystal's structure or ground state is in some doubt; see the notes after the results.", "structure": {"origin_choice": 2, "cell": {"a": 13.167, "c": 9.862}, "sites": [["Np", "4a", 0, 0.25, 0.125], ["P", "16f", 0.0063, 0.0662, 0.3807], ["S", "16f", 0.0635, 0.4194, 0.5745], ["S", "16f", 0.0833, 0.3665, 0.9034], ["S", "16f", 0.0919, 0.4282, 0.2267]], "relaxed_in": "r²SCAN", "starting_structure": "a measured one from the Crystallography Open Database"}, "ground_state": {"method": "r²SCAN", "program": "dft", "energy_above_hull_meV_per_atom": 0, "magnetic_order": "ferromagnetic", "kind_of_order_is_decided_in_this_method": false}, "notes_on_the_results": {"notes": ["The conductivity isn't settled, since in 1 of the first 2 pairs of displaced supercells the electrons settled with other magnetic moments than the crystal's at rest.", "The remaining notes are on the crystal's structure and ground state.", "Its volume ends 6% larger than in the measured structure from which it began, which is beyond the usual error.", "The magnetic order is undecided, since the lowest states are too close to rank with confidence. The spins lie 7.0 Å or more apart and hardly couple, so they would be paramagnetic at all but the lowest temperatures."]}, "run_times": {"this_calculation": ["Drawing of randomly displaced supercells: 2 s on 4 vCPUs (AMD EPYC).", "r²SCAN single point, with its SCF unconverged (170 atoms, 2 k-points, spin-polarised): 34 min on 16 vCPUs (AMD EPYC).", "r²SCAN single point (170 atoms, 2 k-points, spin-polarised): 88 min on 32 vCPUs (AMD EPYC).", "r²SCAN single point, 3 runs (2 k-points, spin-polarised): from 16 min (102 atoms) to 25 min (170 atoms) on 16 vCPUs (AMD EPYC), summing to 59 min.", "Together these used 72 vCPU-hours."]}}